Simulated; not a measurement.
{"formula": "AgSn2GeTe4", "space_group": "P2/m", "property": "relaxed structure and formation energy", "method": {"name": "r²SCAN+rVV10", "program": "dft"}, "notes": ["A learned potential took the relaxation's first steps, and DFT finished it. No distortion of lower symmetry was looked for, except any that an order of spins or orbitals brings, so the crystal may be unstable against one.", "The values with spin–orbit coupling rest on a further run, with no atom moved. All the others leave it out.", "The hull is built from a list of measured and predicted phases of these elements, in the same method. Most of those were relaxed by a learned potential and then loosely by DFT, which in a few left the potential's cell as it was.", "In our tests the cohesive energies of 22 transition metals missed by 0.4 eV per atom on average, and a compound carries its elements' errors in proportion.", "The states at the Fermi level are averaged over about 0.1 eV.", "A label such as Sn1 counts that element's sites, in the structure's order.", "The formation energy is relative to fcc Ag, grey Sn, diamond Ge and trigonal Te.", "Our list of phases has no other structure of this formula, so none was compared."], "values": {"formation_energy_eV_per_atom": -0.172, "energy_above_hull_meV_per_atom": 20, "cohesive_energy_eV_per_atom": 3.19, "band_gap_eV": 0.0, "states_at_fermi_level_per_eV_per_atom": 0.25, "unenhanced_sommerfeld_coefficient_mJ_per_K2_per_mol_of_atoms": 0.6, "density_g_per_cm3": 6.89, "volume_Å3_per_atom": 27.95, "magnetic_order": "none", "formation_energy_with_spin_orbit_eV_per_atom": -0.164, "band_gap_with_spin_orbit_eV": 0.0, "states_at_fermi_level_with_spin_orbit_per_eV_per_atom": 0.26, "dimensions_of_bonding": 3, "is_polar": false, "nearest_neighbours_Å": {"Ge–Te": 2.97, "Ag–Te": 2.98, "Sn–Te": 3.09}, "neighbours": {"Ag": "6 Te (4 at 2.98 and 2 at 3.00 Å) [AgTe₆ octahedron]", "Sn1": "6 Te (4 at 3.10 and 2 at 3.11 Å) [SnTe₆ octahedron]", "Sn2": "6 Te at 3.09 Å [SnTe₆ octahedron]", "Ge": "6 Te (4 at 2.97 and 2 at 2.98 Å) [GeTe₆ octahedron]", "Te1": "2 Ge at 2.97 Å, 1 Ag at 3.00 Å and 3 Sn (1 at 3.09 and 2 at 3.10 Å)", "Te2": "2 Ag at 2.98 Å, 1 Ge at 2.98 Å and 3 Sn (2 at 3.09 and 1 at 3.11 Å)"}, "lowest_mixture_of_other_formulas": [{"formula": "AgSnTe2", "space_group": "R-3m", "share_of_atoms": 0.5, "formation_energy_eV_per_atom": -0.208, "structure_is_by_analogy": true}, {"formula": "GeTe", "space_group": "R-3m", "share_of_atoms": 0.25, "formation_energy_eV_per_atom": -0.069, "structure_is_from": "Alexandria"}, {"formula": "SnTe", "space_group": "Fm-3m", "share_of_atoms": 0.25, "formation_energy_eV_per_atom": -0.283, "structure_is_from": "the Materials Project"}], "energy_above_that_mixture_meV_per_atom": 20}, "structure": {"cell": {"a": 7.43, "b": 4.283, "c": 7.46, "beta": 109.65}, "sites": [["Ag", "1a", 0, 0, 0], ["Sn", "1e", 0.5, 0.5, 0], ["Sn", "1g", 0.5, 0, 0.5], ["Ge", "1f", 0, 0.5, 0.5], ["Te", "2m", 0.2355, 0, 0.743], ["Te", "2n", 0.2355, 0.5, 0.2462]], "relaxed_in": "r²SCAN+rVV10", "before_relaxation": {"source": "a calculated one from the Alexandria database", "space_group": "P2/m", "cell": {"a": 7.513, "b": 4.336, "c": 7.546, "beta": 109.62}, "sites": [["Ag", "1a", 0, 0, 0], ["Sn", "1e", 0.5, 0.5, 0], ["Sn", "1g", 0.5, 0, 0.5], ["Ge", "1f", 0, 0.5, 0.5], ["Te", "2m", 0.2341, 0, 0.7427], ["Te", "2n", 0.2349, 0.5, 0.2465]]}}, "notes_on_the_results": {"notes": ["Through its 6 Te, Ag shares edges with 2 Ag, 6 Sn and 4 Ge, and corners with 6 Sn. Through its 6 Te, Sn1 shares edges with 4 Ag, 6 Sn and 2 Ge, and corners with 6 Ge. Through its 6 Te, Sn2 shares edges with 2 Ag, 6 Sn and 4 Ge, and corners with 6 Ag. Through its 6 Te, Ge shares edges with 4 Ag, 6 Sn and 2 Ge, and corners with 6 Sn.", "No lower state came from starting with parallel spins."], "on_the_method": {"known_error": "On compounds with a large volume per atom in our tests, it missed measured formation enthalpies by 0.06 eV per atom and volumes by 1.7% on average. Its competing phases and elements may have used any of our builds. Put on one zero, their energies agreed within 0.13 meV per atom in nine of ten, but about one magnetic run in fifty ended in another state."}}, "run_times": {"relaxation_and_ground_state": ["The learned potential PET-MAD, first guess at the structure, which DFT may not use (8 atoms): 13 s on 4 vCPUs (AMD EPYC).", "r²SCAN+rVV10 single point, 2 runs (8 atoms): 12 s (128 k-points, light settings) and 16 s (48 k-points, spin-polarised) on 4 vCPUs (AMD EPYC).", "r²SCAN+rVV10 single point, 3 runs (8 atoms): from 8 s (128 k-points, spin-polarised, light settings) to 11 s (384 k-points) on 16 vCPUs (AMD EPYC), summing to 28 s.", "r²SCAN+rVV10 relaxation, 2 runs (8 atoms): 12 s (168 k-points, 5 steps) and 22 s (384 k-points, 4 steps) on 16 vCPUs (AMD EPYC).", "r²SCAN+rVV10 single point with band energies (8 atoms, 224 k-points, bands at 311 k-points): 14 s on 16 vCPUs (AMD EPYC).", "r²SCAN+rVV10 single point with density of states (8 atoms, 80 k-points, 640-point k-mesh for the density of states): 9 s on 16 vCPUs (AMD EPYC).", "r²SCAN+rVV10+SOC single point with density of states (8 atoms, 80 k-points, 640-point k-mesh for the density of states): 32 s on 16 vCPUs (AMD EPYC).", "Together these used 34 vCPU-minutes."]}}